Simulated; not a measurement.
{"formula": "LaCr2CmO6", "space_group": "Pmc2_1", "property": "effective masses", "method": {"name": "r²SCAN+U without spin–orbit coupling or phonons, as the bare bands' conductivity masses, averaged over each edge's carriers at 300 K", "program": "The DFT code and BoltzTraP2 26.3.1"}, "notes": ["A carrier's mass is the harmonic mean over directions.", "The distance to the next band is the least at one k-point, among the states within 0.1 eV of the edge.", "The masses are averaged over magnetic domains.", "The moments are held in their order, which a real crystal may have lost at 300 K. Another order, even of nearly the same energy, can halve or double a heavy mass.", "These masses can depend strongly on the U, and with the same U two codes differed by a quarter in one of our tests. Real carriers in such a crystal may hop as small polarons, which are left out.", "In reality an actinide's 5f bands are much changed by spin–orbit coupling and by correlation, which are left out, so the figures for any edge that is made of them are only a rough guide.", "Coordinates of k are in the reciprocal axes of the conventional cell.", "The remaining notes are on the crystal's structure and ground state.", "Nearly all the compounds of Cm from which the hull is built are copies of like elements' compounds, so a missing competing phase is likelier than usual.", "In our tests on oxides, the gap in r²SCAN with a U missed measured ones by 0.5 eV on average, and was about as often too wide as too narrow.", "r²SCAN+U can choose the wrong magnetic order, or give one to a crystal that really has none."], "caution": "Some of these results are doubtful; see the notes after them.", "values": {"electron_mass_mₑ": 1.2, "electron_masses_by_direction_mₑ": {"along a": 0.86, "along b": 1.4, "along c": 1.4}, "electron_density_of_states_mass_mₑ": 3.9, "effective_density_of_conduction_states_at_300_K_per_cm3": 1.9e+20, "conduction_bottom_at": "Γ", "distance_to_the_next_conduction_band_of_its_spin_eV": 0.0, "hole_mass_mₑ": 5.1, "hole_masses_by_direction_mₑ": {"along a": 5.0, "along b": 5.1, "along c": 5.4}, "hole_density_of_states_mass_mₑ": 7.0, "effective_density_of_valence_states_at_300_K_per_cm3": 4.7e+20, "valence_top_at": "zone-boundary point k = (0, 0.5, 0.5)", "distance_to_the_next_valence_band_of_its_spin_eV": 0.0}, "structure": {"cell": {"a": 7.744, "b": 5.456, "c": 5.515}, "sites": [["La", "2a", 0, 0.2428, 0], ["Cr", "4c", 0.253, 0.2484, 0.4661], ["Cm", "2b", 0.5, 0.2602, 0.9205], ["O", "2a", 0, 0.3203, 0.4542], ["O", "2b", 0.5, 0.1651, 0.488], ["O", "4c", 0.2133, 0.0383, 0.7541], ["O", "4c", 0.2961, 0.4631, 0.1799]], "relaxed_in": "r²SCAN+U (U = 1 eV on Cr)", "starting_structure": "a guess, made by putting other elements into another crystal's structure, with its cell estimated from like compounds, by learned potentials and a fit to DFT's volumes"}, "ground_state": {"method": "r²SCAN+U", "program": "dft", "energy_above_hull_meV_per_atom": 3, "magnetic_order": "antiferromagnetic"}, "notes_on_the_results": {"on_the_method": {"known_error": "We have no test on magnets or on bands as narrow as its holes', whose masses depend strongly on the functional and the U, and whose real carriers often hop as small polarons."}}, "run_times": {"this_property": ["r²SCAN+U single point with band energies, 5 runs (20 atoms, 200 k-points, spin-polarised): from 3.2 min (bands at 301 k-points) to 6.7 min (bands at 320 k-points) on 16 vCPUs, summing to 24 min.", "BoltzTraP2, band interpolation and Boltzmann transport (20 atoms, 18 bands, 637 irreducible k-points): 12 s on 4 vCPUs (Intel Xeon).", "Together these used 6.3 vCPU-hours."]}}